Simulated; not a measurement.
{"title": "On β-Si₃N₄(0001) with 6.0 F and 6.0 NH per nm², HCl hands one Cl to one Si atom, and leaves with one of the surface's halogen atoms", "sort": "barrier of a ligand exchange", "process": "A model of a step in thermal atomic layer etching. Materials and reagents are varied systematically, so this pair needn't be a known or workable etch.", "equation": "F* + HCl → Cl* + HF", "notation": "A star marks what is bound to the surface. Each gas is the one written molecule, though some would condense or form dimers, as those of Al and Ga do strongly.", "surface": "β-Si₃N₄(0001) with 6.0 F and 6.0 NH per nm². The reacting atom is one of the top Si atoms, chosen for its bonds to F. It starts with 3 N and 1 F as neighbours, of which 1 F is terminal. Only paths that hand the ligand to that atom were searched.", "series": [{"series": "On fluorides and fluorinated surfaces, HCl hands one Cl to a metal atom, and leaves with one of the surface's halogen atoms", "what_changes": "the surface", "here": "β-Si₃N₄(0001) with 6.0 F and 6.0 NH per nm²"}, {"series": "On β-Si₃N₄(0001) with 6.0 F and 6.0 NH per nm², a reagent hands one Cl to one Si atom, and leaves with one of the surface's halogen atoms", "what_changes": "the reagent", "here": "HCl"}, {"series": "On β-Si₃N₄(0001) with 6.0 F and 6.0 NH per nm², HL hands one L to one Si atom, and leaves with one of the surface's halogen atoms", "what_changes": "the ligand L", "here": "Cl"}], "method": {"slab": "The slab was cut from the bulk crystal, with five atomic planes. Its lowest layers are held at the bulk's places, and their cut bonds are capped with H. Its top was annealed with the learned potential PET-MAD-S 1.6, and r²SCAN+rVV10 then chose among several forms. For this record DFT relaxed all but the 60 held atoms of the slab's 141 (Si₄₅N₆₀H₂₇F₉), in a periodic cell of 13.16 by 13.16 Å at 120° (1.50 nm²) that is 22.5 Å high.", "dft": "Plane-wave PAW DFT, with a cutoff of 570 eV (around which the plane waves fade out), the Γ point alone, Gaussian smearing of 0.02 eV and a dipole correction. Each gas is one molecule in a box, at the same cutoff. Structures were converged on r²SCAN+rVV10's own forces, to 0.03 eV/Å unless a doubt says otherwise, by our optimiser, in which a learned potential only chooses the next point. Each energy is then a single point with a search for lower electronic states, magnetic ones included. The values in HSE06-D3(BJ), rev-vdW-DF2, RPBE and ωB97M-V are such single points on r²SCAN+rVV10's structures, and not those methods' own minima or saddles. RPBE has no dispersion term, so can put a state that dispersion binds, as it does a large adsorbed molecule, far too high.", "search": "Paths were searched with the potential PET-MAD (PET-MAD-S 1.6, learned from r²SCAN without spin), with D3(BJ) added. From 1 choice of reacting atoms it relaxed 189 poses with the bonds half made, tried to climb from 1 of them to saddles, and drove the bonds from 20 other starts, and found 21 paths, repeats included. One of the lowest paths was then tried in DFT. Each saddle has a negative curvature in DFT, and was followed down on both sides. A lower path, or another reaction altogether, may exist. Any barrier between the gas and the path's start wasn't searched for in DFT. Where a path's products lie above its saddle, it was ranked mostly by their energy in the potential. The potential also searched for deeper bound states, from about 30 starts in which the ligand had already passed. By the potential, none was deep enough for its rise to the products to exceed the path's largest.", "clusters": "A value “on a cluster” is the slab's in ωB97M-V, plus the named method's less ωB97M-V's on H7ClFN3Si, which is cut from each structure around the reacting atoms, with H on its 5 cut bonds. A gas is its own cluster. Those runs are the DFT code's, all-electron and scalar-relativistic, with the functionals in x2c-TZVPPall with added diffuse functions, and with no counterpoise correction. CCSD(T) is on restricted Hartree–Fock orbitals, with a frozen core and frozen natural orbitals, in x2c-TZVPPall, and MP2 adds the step to x2c-QZVPPall with diffuse functions, without extrapolating. Whatever the cluster leaves out, such as most of a molecule's binding by dispersion, stays the hybrid's. As a test of the cut, the change from r²SCAN+rVV10 to ωB97M-V in the barrier differs by 0.03 eV between cluster and slab, or 1% of that value.", "zero_point_terms": "They are harmonic, from the vibrations of 8 atoms at and around the reacting bonds, with all the others held.", "warnings": "The optimiser's points go through the program's interface for dynamics, which can warn of a trajectory's energy whenever the search jumps to an unrelated structure. A real change of electronic state at a given structure shows against its single point, and is then listed as a doubt."}, "known_errors": ["This sort missed our check against the temperatures at which chlorosilanes begin to exchange Cl for F on fluoride powders, which tests only an order. Over 14 cases, the path's highest point over the free reagent in r²SCAN+rVV10 put 16 of 22 like pairs (73%) in the measured order, where the mark was 75% and chance gives 50%. No other reagent or sort of surface was tested. Si(CH₃)₄, which doesn't react, lay above SiCl₄ on 5 of the 5 fluorides that have both values, where the mark was 5 of 6. No single step's measured barrier was found.", "A search with twice the effort and another seed led DFT to a highest saddle or a product over 0.1 eV lower in 8 of 28 repeated cases (by up to 1.19 eV), and to another sort of outcome in 3. On bare oxides alone, it found a lower one in 4 of 7. A finer k-mesh changed 14 cases' energies by 0.003 eV on average (0.4% of their mean size), and by at most 0.01.", "Molecules and crystals passed our check of the changes between like cases, against measured or tabulated enthalpies, which include the vibrations that these energies lack. r²SCAN+rVV10's mean errors, with their shares of the enthalpies' mean size, were 0.17 eV (5%) for 19 sublimations of halides, 0.10 eV (9%) for 13 gaseous dimers and adducts, 0.31 eV (33%) for 9 gas reactions that each exchange two to four F for Cl (half of it from InF₃ alone) and 0.33 eV (35%) for 4 reactions that form gaseous acetylacetonates. In the first two groups its values mostly lie above the enthalpies. On r²SCAN+rVV10's structures the four shares were 4, 8, 50 and 52% in HSE06-D3(BJ); 11, 10, 39 and 46% in rev-vdW-DF2; 43, 42, 41 and 53% in RPBE; 4, 5, 35 and 24% in ωB97M-V.", "Energies are electronic ones, extrapolated to no smearing, with no zero-point, thermal or entropy terms and no spin–orbit coupling. They hold for this slab and coverage, and the slab's size wasn't varied for this case."], "reacting_bonds": {"site_and_mechanism": "H goes to a terminal F of the same Si atom", "bonds_to_form": ["Cl143–Si85", "H142–F133"], "bonds_to_break": ["H142–Cl143"], "bonds_free_to_break_or_stay": ["F133–Si85"]}, "outcome": "One saddle was found on the path.", "values": [{"quantity": "barrier", "definition": "The energy of the saddle less that of the adsorbed complex. The path itself starts 0.07 eV above the latter, and no barrier between those two was calculated.", "eV": {"r²SCAN+rVV10": 2.13, "CCSD(T) on a cluster": 2.41, "HSE06-D3(BJ)": 2.18, "rev-vdW-DF2": 2.0, "RPBE": 2.17, "ωB97M-V": 2.23}, "agreement": "The slab's 4 methods with dispersion span 0.23 eV, or 11% of r²SCAN+rVV10's value.", "zero_point_term_to_add_eV": {"r²SCAN+rVV10": 0.0}}, {"quantity": "saddle's energy from the gas", "definition": "The energy of the saddle less that of the reactants apart. It's negative where the saddle lies below the gas's level.", "eV": {"r²SCAN+rVV10": 1.86, "CCSD(T) on a cluster": 2.15, "HSE06-D3(BJ)": 1.9, "rev-vdW-DF2": 1.78, "RPBE": 2.26, "ωB97M-V": 1.98}, "agreement": "The slab's 4 methods with dispersion agree on the sign, and span 0.20 eV, or 11% of r²SCAN+rVV10's value. RPBE, without dispersion, has the same sign as r²SCAN+rVV10.", "zero_point_term_to_add_eV": {"r²SCAN+rVV10": 0.05}}, {"quantity": "reverse barrier", "definition": "The energy of the saddle less that of the path's end.", "eV": {"r²SCAN+rVV10": 1.49, "CCSD(T) on a cluster": 1.71, "HSE06-D3(BJ)": 1.63, "rev-vdW-DF2": 1.41, "RPBE": 1.49, "ωB97M-V": 1.59}, "agreement": "The slab's 4 methods with dispersion span 0.22 eV, or 15% of r²SCAN+rVV10's value.", "zero_point_term_to_add_eV": {"r²SCAN+rVV10": -0.04}}, {"quantity": "largest rise", "definition": "Each method's own largest rise from one state to a later one, between the reactants and the products, among the states that it calculated. In r²SCAN+rVV10 it's from the adsorbed complex to the saddle.", "eV": {"r²SCAN+rVV10": 2.13, "CCSD(T) on a cluster": 2.41, "HSE06-D3(BJ)": 2.18, "rev-vdW-DF2": 2.0, "RPBE": 2.26, "ωB97M-V": 2.23}, "agreement": "The slab's 4 methods with dispersion span 0.23 eV, or 11% of r²SCAN+rVV10's value.", "zero_point_term_to_add_eV": {"r²SCAN+rVV10": 0.0}}, {"quantity": "adsorption energy", "definition": "The energy of the adsorbed complex less that of the reactants apart. It's negative where the gas binds, before it reacts. Only places near the reacting sites were searched.", "eV": {"r²SCAN+rVV10": -0.26, "CCSD(T) on a cluster": -0.26, "HSE06-D3(BJ)": -0.28, "rev-vdW-DF2": -0.22, "RPBE": 0.09, "ωB97M-V": -0.25}, "agreement": "The slab's 4 methods with dispersion agree on the sign, and span 0.06 eV, or 23% of r²SCAN+rVV10's value. RPBE, without dispersion, has the opposite sign to r²SCAN+rVV10.", "zero_point_term_to_add_eV": {"r²SCAN+rVV10": 0.04}}, {"quantity": "reaction energy", "definition": "The energy of the products apart less that of the reactants apart. It's negative where the step releases energy. The surface after was relaxed from this path's end, and may not be in its lowest form.", "eV": {"r²SCAN+rVV10": 0.66, "CCSD(T) on a cluster": 0.64, "HSE06-D3(BJ)": 0.48, "rev-vdW-DF2": 0.58, "RPBE": 0.7, "ωB97M-V": 0.6}, "agreement": "The slab's 4 methods with dispersion agree on the sign, and span 0.18 eV, or 27% of r²SCAN+rVV10's value. RPBE, without dispersion, has the same sign as r²SCAN+rVV10.", "zero_point_term_to_add_eV": {"r²SCAN+rVV10": 0.03}}, {"quantity": "reaction energy before anything leaves", "definition": "The energy of the path's end less that of the reactants apart.", "eV": {"r²SCAN+rVV10": 0.37, "CCSD(T) on a cluster": 0.44, "HSE06-D3(BJ)": 0.28, "rev-vdW-DF2": 0.37, "RPBE": 0.77, "ωB97M-V": 0.38}, "agreement": "The slab's 4 methods with dispersion agree on the sign, and span 0.10 eV, or 27% of r²SCAN+rVV10's value. RPBE, without dispersion, has the same sign as r²SCAN+rVV10.", "zero_point_term_to_add_eV": {"r²SCAN+rVV10": 0.09}}, {"quantity": "desorption energy of what leaves", "definition": "The energy of the products apart less that of the path's end. It includes the surface's relaxation afterwards, and no barrier to it was searched for.", "eV": {"r²SCAN+rVV10": 0.29, "CCSD(T) on a cluster": 0.2, "HSE06-D3(BJ)": 0.2, "rev-vdW-DF2": 0.21, "RPBE": -0.08, "ωB97M-V": 0.22}, "agreement": "The slab's 4 methods with dispersion agree on the sign, and span 0.09 eV, or 31% of r²SCAN+rVV10's value. RPBE, without dispersion, has the opposite sign to r²SCAN+rVV10.", "zero_point_term_to_add_eV": {"r²SCAN+rVV10": -0.06}}], "rate_constants": {"about": "log₁₀ of rates in s⁻¹ over one saddle at one site, by harmonic transition-state theory. Each takes its method's energies, and r²SCAN+rVV10's quantum vibrations of the atoms that the zero-point terms cover, with those under 50 cm⁻¹ raised to that. The spread is that of the methods with dispersion. It isn't the whole error, since tunnelling, other paths, anharmonic motion and the other atoms' entropy are left out. None is given where a barrier is too low for the theory, or from a molecule that the method binds by under 3kT. They haven't been checked against measurements, and aren't rates of growth or etching.", "tables": [{"of": "From the gas over the saddle. It's for a free site and an ideal gas at 1 Torr, and holds while adsorbed molecules mostly desorb again. None is given where they would mostly fill the site.", "rates": [{"celsius": 150, "log10_per_second": {"r²SCAN+rVV10": -20.2, "CCSD(T) on a cluster": -23.6, "HSE06-D3(BJ)": -20.7, "rev-vdW-DF2": -19.3, "RPBE": -24.9, "ωB97M-V": -21.5}, "spread_in_decades": 4.3}, {"celsius": 250, "log10_per_second": {"r²SCAN+rVV10": -15.9, "CCSD(T) on a cluster": -18.6, "HSE06-D3(BJ)": -16.3, "rev-vdW-DF2": -15.1, "RPBE": -19.7, "ωB97M-V": -16.9}, "spread_in_decades": 3.5}, {"celsius": 350, "log10_per_second": {"r²SCAN+rVV10": -12.9, "CCSD(T) on a cluster": -15.2, "HSE06-D3(BJ)": -13.2, "rev-vdW-DF2": -12.3, "RPBE": -16.1, "ωB97M-V": -13.8}, "spread_in_decades": 2.9}]}, {"of": "From the adsorbed complex over the saddle. The molecule can desorb instead, so this doesn't rank gases by how readily they react.", "rates": [{"celsius": 150, "log10_per_second": {"r²SCAN+rVV10": -13.6, "CCSD(T) on a cluster": -17.0, "HSE06-D3(BJ)": -14.3, "rev-vdW-DF2": -12.2, "RPBE": null, "ωB97M-V": -14.9}, "spread_in_decades": 4.8}, {"celsius": 250, "log10_per_second": {"r²SCAN+rVV10": -8.9, "CCSD(T) on a cluster": -11.6, "HSE06-D3(BJ)": -9.4, "rev-vdW-DF2": -7.7, "RPBE": null, "ωB97M-V": -9.8}, "spread_in_decades": 3.9}, {"celsius": 350, "log10_per_second": {"r²SCAN+rVV10": -5.6, "CCSD(T) on a cluster": -7.9, "HSE06-D3(BJ)": -6.1, "rev-vdW-DF2": -4.6, "RPBE": null, "ωB97M-V": -6.4}, "spread_in_decades": 3.3}]}, {"of": "Backwards from the path's end over the saddle. The molecule can desorb instead, so this doesn't rank gases by how readily they react.", "rates": [{"celsius": 150, "log10_per_second": {"r²SCAN+rVV10": -5.3, "CCSD(T) on a cluster": -7.8, "HSE06-D3(BJ)": -6.9, "rev-vdW-DF2": -4.3, "RPBE": null, "ωB97M-V": -6.4}, "spread_in_decades": 3.5}, {"celsius": 250, "log10_per_second": {"r²SCAN+rVV10": -2.0, "CCSD(T) on a cluster": -4.1, "HSE06-D3(BJ)": -3.3, "rev-vdW-DF2": -1.2, "RPBE": null, "ωB97M-V": -2.9}, "spread_in_decades": 2.9}, {"celsius": 350, "log10_per_second": {"r²SCAN+rVV10": 0.2, "CCSD(T) on a cluster": null, "HSE06-D3(BJ)": null, "rev-vdW-DF2": null, "RPBE": null, "ωB97M-V": null}}]}]}, "states": {"about": "All of these are r²SCAN+rVV10's, unless a key names another method. An atom's number is its place in the cell, and a bonded neighbour is any atom within about 1.3 times the sum of the covalent radii, which at a saddle can be a mere contact. Energies count from the surface before the step, with any arriving gas far away. An imaginary wavenumber is from DFT's curvature along a direction that the optimiser's model gave, so its size is a lower limit. Stiff vibrations are the harmonic ones above 1300 cm⁻¹, of the atoms around the reacting bonds alone. A slab's gap and edges are those of the whole thin slab at its k-points, surface states and underside included, so they aren't the material's own. Where a molecule has no bound empty level, its LUMO is a state of its box. The dipole is the whole cell's, and is positive where its positive end is on top.", "in_order": [{"state": "the surface before the step", "is": "a minimum", "lengths_Å": {"F133–Si85": 1.59}, "stiff_vibrations_per_cm": [3558], "bonded_neighbours_Å": {"Si85": "F133 1.59, N99 1.69, N94 1.71, N79 1.72", "F133": "Si85 1.59"}, "bader_charges_e": {"Si85": 3.27, "F133": -0.88}, "gap_eV": {"r²SCAN+rVV10": 4.66, "HSE06-D3(BJ)": 5.05}, "band_edges_from_the_vacuum_eV": {"r²SCAN+rVV10": {"highest_filled": -6.26, "lowest_empty": -1.6}, "HSE06-D3(BJ)": {"highest_filled": -6.92, "lowest_empty": -1.87}}, "dipole_e_Å": -0.94}, {"state": "the arriving gas", "is": "a molecule of HCl", "lengths_Å": {"H142–Cl143": 1.28}, "stiff_vibrations_per_cm": [2969], "bonded_neighbours_Å": {"H142": "Cl143 1.28", "Cl143": "H142 1.28"}, "bader_charges_e": {"H142": 0.29, "Cl143": -0.29}, "homo_lumo_gap_eV": {"r²SCAN+rVV10": 7.77, "HSE06-D3(BJ)": 8.29}}, {"state": "the adsorbed complex", "is": "a minimum off the path, the lowest that was found with the gas whole, which may lie at another site", "energy_eV": -0.26, "lengths_Å": {"H142–Cl143": 1.29, "H142–F137": 1.9, "Cl143–F137": 3.09}, "stiff_vibrations_per_cm": [2875, 3515], "bonded_neighbours_Å": {"F137": "Si89 1.60", "H142": "Cl143 1.29", "Cl143": "H142 1.29"}, "bader_charges_e": {"F137": -0.88, "H142": 0.35, "Cl143": -0.33, "sum over the atoms from the gas": 0.02}, "gap_eV": {"r²SCAN+rVV10": 4.66, "HSE06-D3(BJ)": 5.05}, "dipole_e_Å": -1.0}, {"state": "the path's start", "is": "a minimum", "energy_eV": -0.2, "lengths_Å": {"Cl143–Si85": 3.91, "H142–F133": 2.07, "H142–Cl143": 1.28, "F133–Si85": 1.61}}, {"state": "the saddle", "is": "a saddle", "energy_eV": 1.86, "lengths_Å": {"Cl143–Si85": 2.43, "H142–F133": 1.04, "H142–Cl143": 1.63, "F133–Si85": 2.13}, "angles_deg": {"H142–Cl143–Si85": 66, "F133–Si85–Cl143": 67, "Cl143–H142–F133": 141, "Si85–F133–H142": 86}, "imaginary_wavenumber_per_cm": 233, "stiff_vibrations_per_cm": [2034, 3564], "bonded_neighbours_Å": {"Si85": "N99 1.69, N94 1.71, N79 1.75, F133 2.13, Cl143 2.43", "F133": "H142 1.04, Si85 2.13", "H142": "F133 1.04, Cl143 1.63", "Cl143": "H142 1.63, Si85 2.43"}, "bader_charges_e": {"Si85": 3.13, "F133": -0.79, "H142": 0.65, "Cl143": -0.66}, "gap_eV": {"r²SCAN+rVV10": 4.22, "HSE06-D3(BJ)": 5.03}, "dipole_e_Å": -0.99}, {"state": "the path's end", "is": "a minimum", "energy_eV": 0.37, "lengths_Å": {"Cl143–Si85": 2.1, "H142–F133": 0.94, "H142–Cl143": 2.03, "F133–Si85": 4.23}, "stiff_vibrations_per_cm": [3564, 3643], "bonded_neighbours_Å": {"Si85": "N99 1.69, N94 1.71, N79 1.73, Cl143 2.10", "F133": "H142 0.94", "H142": "F133 0.94", "Cl143": "Si85 2.10"}, "bader_charges_e": {"Si85": 3.18, "F133": -0.75, "H142": 0.71, "Cl143": -0.77}, "gap_eV": {"r²SCAN+rVV10": 4.66, "HSE06-D3(BJ)": 5.05}, "dipole_e_Å": -1.01}, {"state": "the surface after the step", "is": "a minimum", "lengths_Å": {"Cl143–Si85": 2.07}, "stiff_vibrations_per_cm": [3561], "bonded_neighbours_Å": {"Si85": "N99 1.69, N94 1.72, N79 1.73, Cl143 2.07", "Cl143": "Si85 2.07"}, "bader_charges_e": {"Si85": 3.18, "Cl143": -0.79}, "gap_eV": {"r²SCAN+rVV10": 4.66, "HSE06-D3(BJ)": 5.05}, "band_edges_from_the_vacuum_eV": {"r²SCAN+rVV10": {"highest_filled": -6.3, "lowest_empty": -1.64}, "HSE06-D3(BJ)": {"highest_filled": -6.95, "lowest_empty": -1.9}}, "dipole_e_Å": -0.97}, {"state": "the leaving gas", "is": "a molecule of HF", "lengths_Å": {"H142–F133": 0.92}, "stiff_vibrations_per_cm": [4093], "bonded_neighbours_Å": {"F133": "H142 0.92", "H142": "F133 0.92"}, "bader_charges_e": {"F133": -0.72, "H142": 0.72}, "homo_lumo_gap_eV": {"r²SCAN+rVV10": 9.74, "HSE06-D3(BJ)": 10.74}}]}, "structures": {"about": "Positions in Å of the reacting groups and the atoms that hold them, with the vacuum along +z. The minima and saddles are r²SCAN+rVV10's. The slab is periodic in its plane, so two bonded atoms may be printed a cell apart.", "the path's start": "N79 2.00 1.40 11.53; Si85 1.54 2.22 12.97; N94 2.19 3.80 13.13; N99 -0.14 2.35 12.95; F133 2.04 1.40 14.26; H142 0.94 1.79 15.97; Cl143 -0.03 2.42 16.54", "the saddle": "N79 1.96 1.39 11.61; Si85 1.49 2.21 13.08; N94 2.22 3.76 13.18; N99 -0.18 2.41 12.90; F133 3.03 1.16 14.11; H142 2.42 1.23 14.95; Cl143 0.96 1.79 15.42", "the path's end": "N79 1.98 1.38 11.57; Si85 1.51 2.24 13.00; N94 2.20 3.80 13.11; N99 -0.17 2.39 12.93; F133 4.48 0.00 15.02; H142 3.68 0.49 15.11; Cl143 1.85 1.36 14.87"}, "notes_on_the_results": {"doubts": ["The crystal's own narrow channels run straight through the slab, to its held back. Its lowest empty level lies at its back."]}, "run_times": ["search for a molecule's low forms with the learned potential OrbMol-v2, 2 runs (2 atoms): 9 to 16 s each on 8 vCPUs (AMD EPYC).", "search for the step's paths with the learned potential PET-MAD and D3(BJ) (143 atoms): 2,246 s on 16 vCPUs (Intel Xeon).", "r²SCAN+rVV10 relaxation, with the learned potential PET-MAD choosing the steps, 6 runs (141 to 143 atoms): 55 to 82 s each on 16 vCPUs (AMD EPYC, Intel Xeon).", "r²SCAN+rVV10 single point, with a search for lower electronic states, 9 runs (141 to 143 atoms): 53 to 184 s each on 16 vCPUs (AMD EPYC, Intel Xeon).", "r²SCAN+rVV10 relaxation of a molecule in the DFT code, with the learned potential PET-MAD choosing the steps, 3 runs (2 atoms): 9 to 51 s each on 8 vCPUs (AMD EPYC, Intel Xeon).", "r²SCAN+rVV10 single point of a molecule in the DFT code, with a search for lower electronic states, 5 runs (2 atoms): 14 to 59 s each on 8 vCPUs (AMD EPYC, Intel Xeon).", "r²SCAN+rVV10 search for saddles and their ends in the DFT code, with the learned potential PET-MAD choosing the steps (143 atoms): 304 s on 16 vCPUs (AMD EPYC).", "rev-vdW-DF2 single point of a molecule in the DFT code, with a search for lower electronic states, 4 runs (2 atoms): 14 to 21 s each on 8 vCPUs (AMD EPYC).", "RPBE single point of a molecule in the DFT code, with a search for lower electronic states, 4 runs (2 atoms): 8 to 9 s each on 8 vCPUs (AMD EPYC).", "HSE06-D3(BJ) single point of a molecule in the DFT code, with a search for lower electronic states, 4 runs (2 atoms): 13 to 19 s each on 8 vCPUs (AMD EPYC).", "ωB97M-V single point of a molecule in the DFT code, with a search for lower electronic states, 4 runs (2 atoms): 36 to 66 s each on 8 vCPUs (AMD EPYC).", "rev-vdW-DF2 single point, with a search for lower electronic states, 3 runs (141 atoms): 42 to 125 s each on 16 vCPUs (AMD EPYC, Intel Xeon).", "RPBE single point, with a search for lower electronic states, 3 runs (141 atoms): 25 to 34 s each on 16 vCPUs (AMD EPYC).", "HSE06-D3(BJ) single point, with a search for lower electronic states (141 atoms): 363 s on 16 vCPUs (Intel Xeon).", "ωB97M-V single point, with a search for lower electronic states (141 atoms): 453 s on 16 vCPUs (AMD EPYC).", "rev-vdW-DF2 single points on 4 structures in the DFT code, with a search for lower electronic states (143 atoms): 156 s on 16 vCPUs (AMD EPYC).", "RPBE single points on 4 structures in the DFT code, with a search for lower electronic states (143 atoms): 250 s on 16 vCPUs (Intel Xeon).", "HSE06-D3(BJ) single points on 4 structures in the DFT code, with a search for lower electronic states (143 atoms): 1,317 s on 16 vCPUs (Intel Xeon).", "ωB97M-V single points on 4 structures in the DFT code, with a search for lower electronic states (143 atoms): 2,369 s on 16 vCPUs (Intel Xeon).", "r²SCAN+rVV10 force constants by finite differences in the DFT code, 5 runs (141 to 143 atoms): 391 to 757 s each on 16 vCPUs (AMD EPYC, Intel Xeon).", "r²SCAN+rVV10 force constants by finite differences in the DFT code, 2 runs (2 atoms): 25 to 41 s each on 8 vCPUs (AMD EPYC).", "search for bound states with the learned potential PET-MAD and D3(BJ) (143 atoms): 328 s on 16 vCPUs (Intel Xeon).", "HSE06-D3(BJ) single point, with a search for lower electronic states, 2 runs (141 atoms): 13 to 18 s each on one H200.", "ωB97M-V single point, with a search for lower electronic states, 2 runs (141 atoms): 26 to 32 s each on one H200.", "search for low forms with the learned potential PET-MAD and D3(BJ) (141 atoms): 1,810 s on 16 vCPUs (AMD EPYC).", "r²SCAN+rVV10 relaxation of a molecule in the DFT code, with the learned potential OrbMol-v2 choosing the steps, 2 runs (2 atoms): 12 to 13 s each on 16 vCPUs (AMD EPYC).", "single points of a molecule or a capped cluster in HSE06-D3(BJ), ωB97M-V, r²SCAN+rVV10, in a triple-zeta basis, in the DFT code, 7 runs (2 to 13 atoms): 3 to 17 s each on 8 vCPUs (AMD EPYC, Intel Xeon).", "CCSD(T) of a molecule or a capped cluster in a triple-zeta basis, with MP2 in a quadruple-zeta one, in the DFT code, 4 runs (2 to 11 atoms): 3 to 66 s each on 8 vCPUs (AMD EPYC, Intel Xeon).", "CCSD(T) of a molecule or a capped cluster in a triple-zeta basis, with MP2 in a quadruple-zeta one, in the DFT code, 3 runs (13 atoms): 30 to 54 s each on 16 vCPUs (Intel Xeon)."]}